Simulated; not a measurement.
{"formula": "ZrMnIr", "space_group": "Imma", "property": "surface energy and work function", "of": {"face": "(0 1 1)", "terminations": ["Mn2Ir, with Zr at 1.62 Å beneath it as cut", "Zr, with Ir at 0.54 Å beneath it as cut"]}, "method": {"name": "r²SCAN on a slab", "program": "dft", "known_error": "In our r²SCAN tests on four faces of Fe and Ni, work functions were 0.25 to 1.0 eV too low, and Fe's mean surface energy matched measurement; other magnets' are untested."}, "notes": ["The slab was started in the crystal's magnetic order, and no other was tried at the face.", "The surface stress is rough: in our test on one face of a metal, it went from 0.8 to 1.9 N/m with the mesh and the thickness.", "The moments are sizes, for each element's outermost atoms, however deep those lie. Each is within a sphere whose radius is about 0.4 of its atom's shortest bond, so a change in that bond at the face changes the value by that alone.", "The cut breaks 26.5 Zr–Mn (2.99 to 3.13 Å), 13.2 Zr–Ir (2.99 to 3.03 Å), 8.8 Mn–Ir (2.57 to 2.59 Å), 4.4 Ir–Ir (2.70 Å) and 4.4 Zr–Zr (3.23 to 3.27 Å) bonds per nm², for the two new faces together.", "The slab's two sides differ, so its energy and stress are their means, and any pair of numbers is in the order of the terminations.", "The slab is bare and stoichiometric. A learned potential (PET-OMat) chose its cut and starting positions, from which r²SCAN relaxed it, with its middle held. A reconstruction may have been missed, and no other thickness was tried.", "The values leave out spin–orbit coupling.", "The remaining notes are on the crystal's structure and ground state.", "r²SCAN can give a metal moments that are too large, or that the real one lacks, and can choose the wrong order.", "r²SCAN's large moments on Mn made several metals' volumes over 5% too large in our tests."], "caution": "The crystal's structure or ground state is in some doubt; see the notes after the results.", "structure": {"cell": {"a": 5.029, "b": 5.391, "c": 7.217}, "sites": [["Zr", "4e", 0, 0.25, 0.6259], ["Mn", "4c", 0.25, 0.25, 0.25], ["Ir", "4a", 0, 0, 0]], "relaxed_in": "r²SCAN", "starting_structure": "a calculated one from the Alexandria database", "slab": {"atoms": 72, "thickness_A": 13.0, "surface_cell": {"a": 10.06, "b": 10.32, "gamma": 60.8}}}, "values": {"mean_surface_energy_J_per_m2": 2.3, "work_function_eV": [4.46, 4.07], "mean_tensile_surface_stress_averaged_over_directions_N_per_m": 1.3, "outer_atoms_move_out_from_slab_middle_A": [{"Mn": 0.08, "Ir": -0.29}, {"Zr": -0.14}], "moment_within_spheres_of_topmost_atoms_μB": [{"Mn": 3.7}, {"Mn": 3.17}], "their_moment_within_spheres_in_the_crystal_μB": [{"Mn": 3.17}, {"Mn": 3.17}]}, "ground_state": {"method": "r²SCAN", "program": "dft", "energy_above_hull_meV_per_atom": 0, "magnetic_order": "antiferromagnetic"}, "notes_on_the_results": {"notes": ["Another cut of this face gives 2.37 J/m², as the mean of its two sides.", "The remaining notes are on the crystal's structure and ground state.", "In its magnetic order, a distortion shifts atoms by up to 0.03 Å, which is averaged out in the structure that is given."]}, "run_times": {"this_property": ["The learned potential PET-OMat, first guess at the structure, which DFT may not use (24 atoms): 12 s on 4 vCPUs (Intel Xeon).", "The learned potential PET-OMat, screening and relaxations of candidate slabs, 3 runs (at most 96 atoms): from 49 s (1 face) to 2.9 min (8 faces) on 16 vCPUs (AMD EPYC), summing to 5.6 min.", "r²SCAN relaxation in a fixed cell, 5 runs (spin-polarised, cell with vacuum): from 4.0 min (48 atoms, 28 k-points, 5 steps) to 20 min (48 atoms, 35 k-points, 9 steps) on 16 vCPUs, summing to 49 min.", "r²SCAN relaxation in a fixed cell (72 atoms, 16 k-points, spin-polarised, cell with vacuum, 8 steps): 16 s on one H100 GPU.", "r²SCAN relaxation in a fixed cell (96 atoms, 20 k-points, spin-polarised, cell with vacuum, 8 steps): 43 min on 32 vCPUs (Intel Xeon).", "r²SCAN single point, 7 runs (spin-polarised): from 2.5 min (24 atoms, 576 k-points) to 14 min (48 atoms, 66 k-points, cell with vacuum) on 16 vCPUs, summing to 41 min.", "r²SCAN single point, 3 runs (spin-polarised): from 7 s (24 atoms, 594 k-points) to 12 s (48 atoms, 77 k-points, cell with vacuum) on one H100 GPU, summing to 30 s.", "r²SCAN single point (96 atoms, 42 k-points, spin-polarised, cell with vacuum): 25 min on 32 vCPUs (Intel Xeon).", "Together these used 62 vCPU-hours and 46 s of an H100.", "These runs were for 7 cuts of its faces together."]}}